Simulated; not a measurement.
{"formula": "UZr2F12", "space_group": "C2/m", "property": "orbital make-up of the electronic states", "method": {"name": "r²SCAN+U (U = 1 eV on uranium), with Löwdin's projections of the states", "program": "dft", "known_error": "We haven't tested it with a U on an f shell, and without a U another choice of orbitals often changes a share by 10 to 60% of itself, and typically moves a centre by 0.1 eV, or by 0.3 for an early metal's d and 0.7 for a metal's p."}, "notes": ["The DFT code projects the states on free atoms' orbitals, made orthogonal by Löwdin's method, and our own script averages over energy, so counts and shares are approximate.", "A shell's centre is the mean energy of the middle 80% of its filled states, over all its element's atoms, and its marks are the means around their 10% and 90% points. Its count includes its share of the bonds, so a formally empty shell has one too.", "What a shell has below the lowest energy that is counted, as in the 2s bands of N, O and F, is left out, so its count can be short.", "Energies are from the valence-band top, and states are counted down to −12 eV. A shell may have gaps between its marks, so its centre is a mean and needn't be a level. Weight in a distant band can pull a mark far out, and the centre too.", "The U lowers the filled states of the shell that it acts on and raises the empty ones, so these figures depend on its size.", "In reality the 5f states of U are much changed by spin–orbit coupling and by correlation, which are left out, so their figures are only a rough guide.", "The shares of the highest filled and the lowest empty state are means over any states that are degenerate with them. Those within 0.3 eV can differ, since a flatter band nearby can outweigh that state.", "The rest of the states lies in shells that aren't named, such as most elements' outer s, or in no orbital, as between the atoms. Most metals' empty p shells aren't projected on, so their neighbours' counts and shares take in part of that weight.", "The d shell of U is wide enough to take in part of the neighbours' states, so its weight in the filled states can be too high.", "The remaining notes are on the crystal's structure and ground state.", "The ground state's moments on uranium are the spins alone, without the orbital moments that spin–orbit coupling brings. The real moments on uranium, and their order, may be quite different, or they may vanish.", "In our tests on UO₂, CeO₂ and CeF₃, the gap in r²SCAN+U was about 1 to 3 eV too narrow (against the measured gaps in Chen and Kaltsoyannis, J. Phys. Chem. C 126, 11426, 2022; Lukens et al., Chemical Science, 2023; and Itoh et al., Journal of Luminescence, 2009).", "With spin–orbit coupling a gap in r²SCAN+U is usually too narrow, so it needn't be nearer the real one than the gap without.", "r²SCAN+U can choose the wrong magnetic order, or give one to a crystal that really has none."], "caution": "The crystal's structure or ground state is in some doubt; see the notes after the results.", "structure": {"cell": {"a": 12.528, "b": 10.399, "c": 7.861, "beta": 128.38}, "sites": [["U", "4g", 0, 0.2209, 0], ["Zr", "4i", 0.1888, 0, 0.568], ["Zr", "4i", 0.3506, 0, 0.2232], ["F", "2a", 0, 0, 0], ["F", "2c", 0, 0, 0.5], ["F", "4h", 0, 0.3866, 0.5], ["F", "4i", 0.2234, 0, 0.8602], ["F", "4i", 0.2871, 0, 0.4256], ["F", "8j", 0.0659, 0.3713, 0.8668], ["F", "8j", 0.0761, 0.1407, 0.3298], ["F", "8j", 0.1844, 0.3488, 0.2825], ["F", "8j", 0.2085, 0.1458, 0.1064]], "relaxed_in": "r²SCAN+U (U = 1 eV on uranium)", "starting_structure": "a guess, made by putting other elements into another crystal's structure, and relaxing or resizing it with learned potentials"}, "values": {"filled_shells": {"U 6d": {"electrons_per_atom": 1.1, "centre_eV": -5.63, "lower_mark_eV": -6.4, "upper_mark_eV": -4.2}, "U 5f": {"electrons_per_atom": 2.5, "centre_eV": -0.88, "lower_mark_eV": -5.0, "upper_mark_eV": 0.0}, "Zr 4d": {"electrons_per_atom": 1.4, "centre_eV": -5.71, "lower_mark_eV": -6.5, "upper_mark_eV": -4.3}, "F 2p": {"electrons_per_atom": 5.5, "centre_eV": -4.37, "lower_mark_eV": -6.1, "upper_mark_eV": -3.0}}, "shares_within_0.3_eV_of_the_valence_band_top_percent": {"U 5f": 91, "F 2p": 7, "the rest": 1}, "shares_within_0.3_eV_of_the_conduction_band_bottom_percent": {"U 5f": 92, "F 2p": 5, "Zr 4d": 1, "U 6d": 1, "the rest": 1}, "shares_of_the_highest_filled_state_percent": {"U 5f": 91, "F 2p": 8, "the rest": 1}, "shares_of_the_lowest_empty_state_percent": {"U 5f": 92, "F 2p": 5, "Zr 4d": 2, "U 6d": 1, "the rest": 1}}, "ground_state": {"method": "r²SCAN+U", "program": "dft", "energy_above_hull_meV_per_atom": 0, "magnetic_order": "antiferromagnetic", "kind_of_order_is_decided_in_this_method": false}, "notes_on_the_results": {"notes": ["The remaining notes are on the crystal's structure and ground state.", "The magnetic order is undecided, since the lowest states are too close to rank with confidence.", "The gap depends on the order: in r²SCAN+U and on the same k-points, another state, with a net moment of 2.0 μB per formula unit, has a gap that is 0.07 eV narrower.", "The electrons with a U may settle in several states, and this is the lowest that a search found in this cell."]}, "run_times": {"this_property": ["r²SCAN+U single point with density of states (30 atoms, 4×4×4 k-mesh, 576-point k-mesh for the density of states, spin-polarised): 14 min on 16 vCPUs (Intel Xeon)."]}}